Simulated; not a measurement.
{"formula": "RhIrGa4", "space_group": "I4_1/amd", "property": "Bader charges", "method": {"name": "r²SCAN, with Bader's analysis of the density", "program": "our DFT code", "known_error": "In our tests on over 100 crystals, our DFT code's and VASP's mean charges of an element differed by 0.01 e in the median, and by about 0.3 e at most, in perchlorates, where our DFT code's match a calculation with all the electrons."}, "notes": ["A Bader charge is not an oxidation state: in a salt it's usually smaller, and in an alloy it also counts how the atoms share the space.", "Our own script averages the atoms' charges, and gives any maximum of the density on a bond between two like atoms of a non-metal or metalloid to those atoms.", "Electrons between the atoms, as in an electride, count as an atom's unless the density has a maximum there.", "The values leave out spin–orbit coupling."], "structure": {"origin_choice": 2, "cell": {"a": 5.86, "c": 11.723}, "sites": [["Rh", "4a", 0, 0.75, 0.125], ["Ir", "4b", 0, 0.25, 0.375], ["Ga", "16f", 0.2489, 0, 0]], "relaxed_in": "r²SCAN", "starting_structure": "a calculated one from the Alexandria database"}, "values": {"mean_charges_e": {"Rh": -1.06, "Ir": -1.37, "Ga": 0.61}, "mean_basin_volumes_Å3": {"Rh": 20.6, "Ir": 23.4, "Ga": 14.2}}, "ground_state": {"method": "r²SCAN", "program": "our DFT code", "energy_above_hull_meV_per_atom": 92, "magnetic_order": "none"}, "run_times": {"this_property": ["Our DFT code, r²SCAN single point with Bader charges (12 atoms, 432 k-points): 39 s on 4 vCPUs (Intel Xeon)."]}}